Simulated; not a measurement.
{"formula": "U2Fe3Ge", "space_group": "P6_3/mmc", "property": "orbital make-up of the electronic states", "method": {"name": "r²SCAN, with Löwdin's projections of the states", "program": "our DFT code", "known_error": "In our tests on 61 crystals, our DFT code and VASP agreed within 0.05 eV on a centre and 1 point on a share nine times in ten, but another choice of orbitals often changes a share by 10 to 60% of itself, and typically moves a centre by 0.1 eV, or by 0.3 for an early metal's d and 0.7 for a metal's p."}, "notes": ["Our DFT code projects the states on free atoms' orbitals, made orthogonal by Löwdin's method, and our own script averages over energy, so counts and shares are approximate.", "A shell's centre is the mean energy of the middle 80% of its filled states, over all its element's atoms, and its marks are the means around their 10% and 90% points. Its count includes its share of the bonds, so a formally empty shell has one too.", "Energies are from the Fermi level, and states are counted down to −12 eV, or −17 for U 6d, Ge 4s and Ge 4p. A shell may have gaps between its marks, so its centre is a mean and needn't be a level. Weight in a distant band can pull a mark far out, and the centre too.", "In reality the 5f states of U are much changed by spin–orbit coupling and by correlation, which are left out, so their figures are only a rough guide.", "Densities of states are of both spins, and are converged to about 5%, except beside narrow peaks and in dips. Those at the Fermi level are averaged over about 0.1 eV, so beside a steep edge they take in its tail.", "The rest of the states lies in shells that aren't named, such as most elements' outer s, or in no orbital, as between the atoms. Most metals' empty p shells aren't projected on, so their neighbours' counts and shares take in part of that weight.", "The d shell of U is wide enough to take in part of the neighbours' states, so its weight in the filled states and at the Fermi level can be too high.", "The remaining notes are on the crystal's structure and ground state.", "r²SCAN puts the magnetic metals Cr, Fe and Co too low in energy beside many of their compounds, so one that has been made can seem unstable, most of all where that element is among its competing phases.", "A partly filled 5f shell has several states in r²SCAN, and a calculation can end in one that is up to 0.1 eV per atom above the lowest, with another gap and another ranking of the magnetic orders. In our tests, r²SCAN's volumes for metals with moments on uranium ran from 4% too small to 7% too large.", "DFT can miss strong correlation in the 5f bands of uranium, so the real states at the Fermi level may be quite different.", "r²SCAN can give a metal moments that are too large, or that the real one lacks, and can choose the wrong order."], "caution": "The crystal's structure or ground state is in some doubt; see the notes after the results.", "values": {"filled_shells": {"U 6d": {"electrons_per_atom": 3.1, "centre_eV": -2.89, "lower_mark_eV": -6.1, "upper_mark_eV": -0.7}, "U 5f": {"electrons_per_atom": 3.0, "centre_eV": -1.13, "lower_mark_eV": -2.8, "upper_mark_eV": -0.2}, "Fe 3d": {"electrons_per_atom": 6.7, "centre_eV": -2.62, "lower_mark_eV": -4.2, "upper_mark_eV": -0.9}, "Ge 4s": {"electrons_per_atom": 1.2, "centre_eV": -9.43, "lower_mark_eV": -10.2, "upper_mark_eV": -4.7}, "Ge 4p": {"electrons_per_atom": 2.9, "centre_eV": -3.51, "lower_mark_eV": -5.8, "upper_mark_eV": -0.9}}, "states_at_the_fermi_level_per_eV_per_atom": 1.07, "mean_states_per_eV_per_atom_in_ranges_from_the_fermi_level": {"−1.5 to 0 eV": 1.23, "−0.3 to 0 eV": 0.93, "0 to 0.3 eV": 1.28, "0 to 1.5 eV": 1.96}, "shares_at_the_fermi_level_percent": {"U 5f": 53, "Fe 3d": 28, "U 6d": 13, "Ge 4p": 3, "the rest": 3}, "states_at_the_fermi_level_per_eV_per_atom_of_its_element": {"U 6d": 0.42, "U 5f": 1.7, "Fe 3d": 0.6, "Ge 4s": 0.008, "Ge 4p": 0.18}}, "structure": {"cell": {"a": 5.193, "c": 8.04}, "sites": [["U", "4f", "1/3", "2/3", 0.0836], ["Fe", "6h", 0.8282, 0.6564, 0.25], ["Ge", "2a", 0, 0, 0]], "relaxed_in": "r²SCAN", "starting_structure": "a calculated one from the Materials Project"}, "ground_state": {"method": "r²SCAN", "program": "our DFT code", "energy_above_hull_meV_per_atom": 11, "magnetic_order": "ferrimagnetic"}, "notes_on_the_results": {"notes": ["Within 1.5 eV of the Fermi level the density of states, per eV and atom and averaged over about 0.1 eV, is highest (3.05) at the upper end of that range. Within 1.5 eV of the Fermi level it is lowest (0.88) at −0.15 eV.", "The remaining notes are on the crystal's structure and ground state.", "The ground state's moments on uranium are the spins alone, without the orbital moments that spin–orbit coupling brings. The real moments on uranium, and their order, may be quite different, and in many such metals they vanish."]}, "run_times": {"this_property": ["Our DFT code, r²SCAN single point with density of states (12 atoms, 320 k-points, 1,800-point k-mesh for the density of states, spin-polarised): 61 s on 16 vCPUs (AMD EPYC)."]}}